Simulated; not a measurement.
{"formula": "Ca2(O2)F2", "space_group": "C2/m", "property": "spin–orbit splittings at the band edges", "method": {"name": "r²SCAN with spin–orbit coupling", "program": "dft", "known_error": "In our tests on 11 semiconductors with no atom heavier than tellurium, r²SCAN's split-off energies were typically 5% under the measured ones (in Carrier and Wei, arXiv:cond-mat/0403409), while its gaps are usually too narrow, and its spin splittings have had only one test against measurement (Sakano et al., arXiv:1205.3005)."}, "notes": ["The bands, and so the gap, were made self-consistent with spin–orbit coupling, with no atom moved.", "The crystal has an inversion, which with time reversal keeps every level twofold, so no band's spins are split.", "Coordinates of k are in the reciprocal axes of the conventional cell.", "The remaining notes are on the crystal's structure and ground state.", "The gap in r²SCAN is typically 20 to 30% too narrow, by our tests."], "caution": "The crystal's structure or ground state is in some doubt; see the notes after the results.", "structure": {"cell": {"a": 5.994, "b": 4.197, "c": 6.156, "beta": 93.66}, "sites": [["Ca", "4i", 0.1999, 0, 0.759], ["O", "4g", 0, 0.3235, 0], ["F", "4i", 0.189, 0, 0.3758]], "relaxed_in": "r²SCAN", "starting_structure": "a calculated one from the Open Quantum Materials Database"}, "values": {"r²SCAN_gap_without_the_coupling_eV": 3.34, "r²SCAN_gap_with_the_coupling_eV": 3.34, "valence_top_at": "zone-boundary point k = (1, 0, 0)", "conduction_bottom_at": "near k = (0, 0.51, 0)", "valence_spin_splitting_meV": 0, "valence_spin_splitting_coefficient_α_eV_Å": 0, "conduction_spin_splitting_meV": 0, "conduction_spin_splitting_coefficient_α_eV_Å": 0}, "ground_state": {"method": "r²SCAN", "program": "dft", "energy_above_hull_meV_per_atom": 27, "magnetic_order": "none"}, "notes_on_the_results": {"notes": ["Without the coupling, neither edge is a threefold level that lies clear of the other bands, so no split-off energy is given.", "The remaining notes are on the crystal's structure and ground state.", "Another structure of this formula, one from OQMD in space group C2/m too but with its atoms arranged differently, lies 22 meV per atom below the crystal."]}, "run_times": {"this_property": ["r²SCAN+SOC single point with band energies (6 atoms, 128 k-points, with a search for the band edges over many further k-points): 7 s on 16 vCPUs (AMD EPYC)."]}}